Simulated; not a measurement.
{"material": "amorphous Si₈₂Ta₁₈ oxynitride with 11% N", "family": "silicate, aluminate and oxynitride glasses", "design": {"Al": 0, "Mg": 0, "Sr": 0, "La": 0, "Y": 0, "Sc": 0, "Ta": 18, "Ti": 0, "nitrogen": 11}, "nominal_atomic_percent": {"Si": 27.51, "Ta": 6.04, "O": 59.15, "N": 7.31}, "method": "A learned potential (a NEP fitted to r²SCAN) cooled 16 melts of about 401 atoms from 4035 K at 7 K/ps in LAMMPS. Anions were kept from pairing in the melts, and any percentage of N in the name is of the anions. The densities and neighbours are the potential's, at 300 K, over the 16 that stayed amorphous. The mean coordination counts the anions around a cation, which lie within 2.1 Å of Si and 2.6 Å of Ta, or 0.1 Å more for nitrogen. The neighbours are counted in the same way. The rest are means over small cells, which the potential quenched faster. r²SCAN in the DFT code relaxed the atoms without spin, in a cell whose volume the potential had set, and HSE06 was run on the result. A gap lies between a cell's highest filled and lowest empty levels at Γ, so tail and defect states count. The formation energy is from the elements' crystals and O₂ and N₂ molecules, with no correction. The quench is many orders of magnitude faster than any real melt's, and the glass has no hydrogen or pores, so a deposited film may be denser or lighter. This composition may crystallise, unmix or lose nitrogen when it is really melted.", "check_against_measurements": {"summary": "This method's density was compared with 56 measurements on bulk silicate, aluminate and oxynitride glasses, of which 23 were new after the potential's last refit. It was 4% low on average and 11% low at worst, in the only glass with Ta, and a change between two glasses was off by 3.7% (root mean square). Only one glass had Ti, and every one with nitrogen also had Mg, Sr, Sc, Y or La. The number density is the same quantity over the known mean mass, so it has the same errors. No deposited film was compared, and nor was any gap, formation energy or coordination number.", "properties": {"density": {"bar": "met", "least_change_taken_as_resolved": "8%"}, "number density": {"bar": "met", "least_change_taken_as_resolved": "8%"}}}, "density_g_per_cm3": {"mean": 3.261, "standard_error": 0.018}, "atoms_per_nm3": {"mean": 67.395, "standard_error": 0.354}, "mean_coordination": {"mean": 4.172, "standard_error": 0.004}, "formation_energy_ev_per_atom": {"mean": -2.659, "standard_error": 0.018}, "r2scan_gap_ev": {"mean": 2.906, "standard_error": 0.2}, "hse06_gap_ev": {"mean": 3.88, "standard_error": 0.208}, "each_glass_density_g_per_cm3": [3.247, 3.422, 3.264, 3.353, 3.279, 3.199, 3.267, 3.242, 3.121, 3.3, 3.223, 3.249, 3.238, 3.327, 3.167, 3.278], "neighbours": {"Si": {"O": {"number": 3.48, "distance_angstrom": 1.629}, "N": {"number": 0.52, "distance_angstrom": 1.727}}, "Ta": {"O": {"number": 3.938, "distance_angstrom": 1.959}, "N": {"number": 1.018, "distance_angstrom": 2.001}}}, "small_cells": {"asked": 6, "relaxed": 6, "with_hse06": 6, "whose_relaxation_ended_early": 0, "with_crystalline_order": 0}, "run_times": ["a learned potential's quench at 7 K/ps in LAMMPS, 4 melts to a run, 4 runs (399 to 402 atoms): 4,337 to 4,388 s each on 4 vCPUs (AMD EPYC).", "a learned potential's quench of 6 small cells in LAMMPS (78 atoms): 231 s on 4 vCPUs (AMD EPYC).", "r²SCAN relaxation, 6 runs (77 to 83 atoms): 24 to 78 s each on 16 vCPUs (AMD EPYC, Intel Xeon).", "r²SCAN single point, 6 runs (77 to 83 atoms): 6 to 13 s each on 16 vCPUs (AMD EPYC).", "HSE06 single point, 6 runs (77 to 83 atoms): 30 to 66 s each on 16 vCPUs (AMD EPYC)."]}